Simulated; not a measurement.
{"formula": "Ti3MnRh2Ga3", "space_group": "P-62m", "property": "Bader charges", "method": {"name": "r²SCAN, with Bader's analysis of the density", "program": "our DFT code", "known_error": "In our tests on over 100 crystals, our DFT code's and VASP's mean charges of an element differed by 0.01 e in the median, and by about 0.3 e at most, in perchlorates, where our DFT code's match a calculation with all the electrons."}, "notes": ["A Bader charge is not an oxidation state: in a salt it's usually smaller, and in an alloy it also counts how the atoms share the space.", "Our own script averages the atoms' charges, and gives any maximum of the density on a bond between two like atoms of a non-metal or metalloid to those atoms.", "Electrons between the atoms, as in an electride, count as an atom's unless the density has a maximum there."], "values": {"mean_charges_e": {"Ti": 1.26, "Mn": -1.25, "Rh": -1.05, "Ga": -0.14}, "mean_basin_volumes_Å3": {"Ti": 10.2, "Mn": 15.8, "Rh": 18.9, "Ga": 15.1}}, "structure": {"cell": {"a": 7.11, "c": 2.959}, "sites": [["Ti", "3f", 0.2718, 0, 0], ["Mn", "1b", 0, 0, 0.5], ["Rh", "2c", "1/3", "2/3", 0], ["Ga", "3g", 0.627, 0, 0.5]], "relaxed_in": "r²SCAN", "starting_structure": "a calculated one from the Alexandria database"}, "ground_state": {"method": "r²SCAN", "program": "our DFT code", "energy_above_hull_meV_per_atom": 69, "magnetic_order": "none"}, "run_times": {"this_property": ["Our DFT code, r²SCAN single point with Bader charges (9 atoms, 833 k-points): 56 s on 4 vCPUs (AMD EPYC)."]}}